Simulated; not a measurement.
{"formula": "Ru5PtAl6", "space_group": "Immm", "property": "Mössbauer parameters", "of": {"nucleus": "99Ru"}, "method": {"name": "r²SCAN", "program": "dft", "known_error": "In our tests its isomer shifts missed 11 measured ones by 0.06 mm/s on average, of a range of 1.9."}, "notes": ["The parameters are for atoms at rest. Velocities are for the γ ray of 89.4 keV. The coupling is eQVzz, for the excited level's tabulated quadrupole moment Q of +231 mb (Stone, IAEA, INDC(NDS)-0833, 2021). A site's number counts its element's sites in the structure's order.", "The isomer shift is against Ru metal, from the density at the nucleus by a straight line that is fitted to the measured shifts of 11 sites. Four of those are complex ions, which we calculated in salts of our own choice. We haven't compared this nucleus's calculated couplings with measured ones.", "Spin–orbit coupling is left out, which can move the gradients at and beside Pt. In our tests it moved some heavy elements' by next to nothing, and Bi's in Bi₂Se₃ by over half."], "caution": "Some of these results are doubtful; see the notes after them.", "structure": {"cell": {"a": 4.226, "b": 5.981, "c": 12.669}, "sites": [["Ru", "2a", 0, 0, 0], ["Ru", "4i", 0, 0, 0.338], ["Ru", "4j", 0.5, 0, 0.1679], ["Pt", "2d", 0.5, 0, 0.5], ["Al", "4h", 0, 0.2613, 0.5], ["Al", "8l", 0, 0.2442, 0.1702]], "relaxed_in": "r²SCAN", "starting_structure": "a calculated one from the Alexandria database"}, "values": {"sites": {"Ru1": {"isomer_shift_mm_per_s": -0.44, "quadrupole_coupling_mm_per_s": 0.62, "Vzz_1e21_V_per_m2": 7.99, "asymmetry": 0.0, "Vzz_axis": "along b"}, "Ru2": {"isomer_shift_mm_per_s": -0.45, "quadrupole_coupling_mm_per_s": -0.29, "Vzz_1e21_V_per_m2": -3.75, "asymmetry": 0.13, "Vzz_axis": "along b"}, "Ru3": {"isomer_shift_mm_per_s": -0.4, "quadrupole_coupling_mm_per_s": 0.06}}, "mean_isomer_shift_mm_per_s": -0.43}, "ground_state": {"method": "r²SCAN", "program": "dft", "energy_above_hull_meV_per_atom": 4, "magnetic_order": "none"}, "notes_on_the_results": {"notes": ["At Ru2, a coarser mesh of k-points changes the quadrupole coupling by 0.02 mm/s.", "At Ru3, a coarser mesh of k-points changes the quadrupole coupling by 0.02 mm/s.", "So its gradient, in 10²¹ V/m², isn't given as a value: Vzz = +0.83 along a and η = 0.77.", "By Löwdin's projections, Ru1's d orbitals hold 7.65 electrons, and dxy + dx²−y² − (dxz + dyz)/2 − dz² is +0.05, with z along the axis of Vzz; Ru2's d orbitals hold 7.65 electrons, and dxy + dx²−y² − (dxz + dyz)/2 − dz² is −0.02, with z along the axis of Vzz; Ru3's d orbitals hold 7.65 electrons, and dxy + dx²−y² − (dxz + dyz)/2 − dz² is +0.01, with z along the axis of Vzz. These counts move charge from anions to cations, so they compare only between sites with like neighbours, and to about 0.03 electron. A positive imbalance makes Vzz more positive, but uneven p orbitals, which aren't counted, often outweigh it."]}, "run_times": {"this_property": ["r²SCAN single point with electric field gradients (12 atoms, 1,125 k-points): 9 s on 16 vCPUs (AMD EPYC).", "r²SCAN single point with electric field gradients (12 atoms, 540 k-points): 20 s on 4 vCPUs (AMD EPYC).", "r²SCAN single point (12 atoms, 540 k-points): 28 s on 4 vCPUs (AMD EPYC).", "Together these used 5.6 vCPU-minutes."]}}